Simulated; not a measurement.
{"formula": "IrAsP", "space_group": "P2_1/c", "property": "Seebeck coefficient against doping and temperature", "of": {"carriers": "holes"}, "method": {"name": "Boltzmann equation at a constant relaxation time, on HSE06's bands with spin–orbit coupling, as our own script fitted them to its levels and r²SCAN's", "program": "The DFT code and BoltzTraP2 26.3.1", "known_error": "In our tests on 16 doped crystals with gaps under 1 eV in r²SCAN, it missed 66 measured coefficients by 20 μV/K in the median, and nine in ten by under 70."}, "notes": ["BoltzTraP2 interpolated the bands from 468 k-points that symmetry leaves distinct, and misses further points near the edges by about 1 meV.", "Each mass is that of one parabolic band with as many holes and the same conductivity or Seebeck coefficient.", "The values without an axis are for grains of all orientations side by side. In so low a symmetry the axes are the conductivity's principal ones, which are found anew at each doping and temperature.", "While one sign of carrier conducts, the coefficient depends on how the relaxation time changes with energy, and not on its length. The second set of values has scattering in proportion to the density of states, which in doped crystals missed measurements by more, nearly always falling short, and sometimes had the wrong sign.", "Doping only moves the Fermi level in the static crystal's bands, which is crude at 10²¹ per cm³. Phonon drag and polarons are left out, and whether the crystal can be so doped or so heated isn't calculated."], "caution": "Some of these results are doubtful; see the notes after them.", "values": {"net_doping_per_cm3": [1e+18, 1e+19, 1e+20, 1e+21], "seebeck_coefficient_microvolt_per_K": {"300 K": [448, 256, 110, 50], "600 K": [564, 368, 191, 90], "900 K": [641, 445, 258, 124]}, "seebeck_coefficient_with_scattering_by_density_of_states_microvolt_per_K": {"300 K": [388, 198, 66, -18], "600 K": [487, 291, 119, -12], "900 K": [547, 350, 163, 13]}, "seebeck_coefficient_by_axis_microvolt_per_K": {"best conducting": {"300 K": [447, 256, 111, 43], "600 K": [562, 366, 188, 81], "900 K": [635, 439, 252, 114]}, "second": {"300 K": [445, 253, 107, 49], "600 K": [560, 364, 187, 84], "900 K": [636, 439, 253, 116]}, "third": {"300 K": [460, 269, 117, 78], "600 K": [584, 388, 212, 128], "900 K": [679, 484, 299, 164]}}, "conductivity_over_relaxation_time_1e18_per_ohm_m_s": {"300 K": [0.069, 0.68, 6.5, 54], "600 K": [0.065, 0.65, 6.3, 50], "900 K": [0.059, 0.59, 5.7, 45]}, "conductivity_over_relaxation_time_by_axis_1e18_per_ohm_m_s": {"best conducting": {"300 K": [0.11, 1.0, 9.9, 77], "600 K": [0.099, 0.99, 9.6, 71], "900 K": [0.088, 0.88, 8.5, 63]}, "second": {"300 K": [0.081, 0.8, 7.4, 60], "600 K": [0.074, 0.74, 7.1, 55], "900 K": [0.066, 0.65, 6.3, 48]}, "third": {"300 K": [0.021, 0.21, 2.2, 25], "600 K": [0.022, 0.22, 2.3, 25], "900 K": [0.023, 0.23, 2.3, 24]}}, "undoped_seebeck_coefficient_microvolt_per_K": {"600 K": 639, "900 K": 465}, "undoped_seebeck_coefficient_with_scattering_by_density_of_states_microvolt_per_K": {"600 K": 876, "900 K": 611}, "undoped_seebeck_coefficient_by_axis_microvolt_per_K": {"best conducting": {"600 K": 820, "900 K": 594}, "second": {"600 K": 751, "900 K": 556}, "third": {"600 K": -64, "900 K": 3}}, "undoped_conductivity_over_relaxation_time_1e18_per_ohm_m_s": {"600 K": 1.9e-05, "900 K": 0.0027}, "undoped_conductivity_over_relaxation_time_by_axis_1e18_per_ohm_m_s": {"best conducting": {"600 K": 2.7e-05, "900 K": 0.0037}, "second": {"600 K": 2.1e-05, "900 K": 0.0028}, "third": {"600 K": 1e-05, "900 K": 0.0016}}, "undoped_carriers_of_each_sign_per_cm3": {"600 K": 230000000000000.0, "900 K": 3.5e+16}, "fermi_level_below_the_valence_band_top_eV": {"300 K": [-0.07, 0.0, 0.1, 0.34], "600 K": [-0.2, -0.08, 0.07, 0.31], "900 K": [-0.36, -0.18, 0.01, 0.28]}, "conductivity_mass_in_electron_masses": {"300 K": [0.41, 0.41, 0.43, 0.52], "600 K": [0.43, 0.43, 0.44, 0.56], "900 K": [0.48, 0.48, 0.49, 0.63]}, "seebeck_mass_in_electron_masses": {"300 K": [0.7, 0.72, 0.87, 1.7], "600 K": [0.86, 0.87, 0.95, 1.6], "900 K": [1.1, 1.1, 1.1, 1.6]}, "highest_power_factor_over_relaxation_time_1e10_W_per_m_K2_s": {"300 K": 14, "600 K": 41, "900 K": 69}, "doping_at_that_power_factor_per_cm3": {"300 K": 1e+21, "600 K": 1e+21, "900 K": 1e+21}, "seebeck_coefficient_at_that_power_factor_microvolt_per_K": {"300 K": 50, "600 K": 90, "900 K": 124}, "with_a_coefficient_of_at_least_100_microvolt_per_K": {"highest_power_factor_over_relaxation_time_1e10_W_per_m_K2_s": {"300 K": 8.0, "600 K": 37}, "doping_at_that_power_factor_per_cm3": {"300 K": 1e+20, "600 K": 7e+20}, "seebeck_coefficient_at_that_power_factor_microvolt_per_K": {"300 K": 101, "600 K": 101}}, "gap_of_these_bands_eV": 1.3}, "structure": {"cell": {"a": 5.946, "b": 5.946, "c": 6.011, "beta": 111.64}, "sites": [["Ir", "4e", 0.2178, 0.0091, 0.2059], ["As", "4e", 0.3425, 0.6208, 0.1338], ["P", "4e", 0.1586, 0.1286, 0.8184]], "relaxed_in": "r²SCAN", "starting_structure": "a calculated one, made by putting other elements into a structure from the Materials Project or the Crystallography Open Database and relaxing it with the learned potential PET-OMat"}, "ground_state": {"method": "r²SCAN", "program": "dft", "energy_above_hull_meV_per_atom": 0, "magnetic_order": "none"}, "notes_on_the_results": {"notes": ["The bands are r²SCAN's, corrected by a fit to HSE06's own levels at 40 k-points. Near the edges the fit misses a point that is left out of it by about 4 meV, on average.", "The bands have a gap of 1.30 eV, against a gap of 0.91 eV in r²SCAN with spin–orbit coupling.", "Within 0.3 eV of their top, the valence bands have maxima at a point near k = (0.42, 0.5, −0.54) (2 valleys), at the zone-boundary point k = (0.5, 0.5, −0.5) (one valley, 0.08 eV lower), at the zone-boundary point k = (0, 0.5, 0.5) (one valley, 0.27 eV lower) and at the zone-boundary point k = (0.5, 0, 0) (one valley, 0.28 eV lower). Here k is in the reciprocal axes of the conventional cell. Valleys with a barrier of under 15 meV between them count as one.", "The undoped values hang on the gap, and the coefficient above all on the assumption that electrons and holes have the same relaxation time. At 600 and 900 K they hold only for a perfect crystal, since a real one's defects can outnumber so few carriers. At 600 K the coefficient can be tens of μV/K off, since the sums count no state over 18 kT from the Fermi level. At 300 K the gap is too wide for the sums to give them.", "The highest power factor is sought among the dopings of 10¹⁷ to 10²¹ per cm³ that give the coefficient the carriers' own sign, and leave the Fermi level within 0.5 eV of the gap. At 300, 600 and 900 K it is still rising at one of those limits. At 300 and 600 K its coefficient is under 100 μV/K in size, so the carriers' own conduction of heat would leave a poor thermoelectric.", "The remaining notes are on the crystal's structure and ground state.", "At its size, the gap in r²SCAN is typically 20 to 40% too narrow, by our tests, and can be under half the real one."]}, "run_times": {"this_property": ["r²SCAN+SOC single point with band energies, 9 runs (12 atoms, 96 k-points): from 12 s (bands at 10 k-points) to 51 s (bands at 89 k-points) on 16 vCPUs, summing to 3.9 min.", "Gaussian-process model of a hybrid's correction to the bands, 3 runs: 2 s each on 4 vCPUs (AMD EPYC), summing to 6 s.", "HSE06+SOC single point with band energies, 3 runs (12 atoms, 3×3×3 k-mesh, light settings): from 88 s (bands at 9 k-points) to 1.7 min (bands at 12 k-points) on 16 vCPUs (AMD EPYC), summing to 4.8 min.", "BoltzTraP2, band interpolation and Boltzmann transport (12 atoms, 8 bands, 468 irreducible k-points): 6 s on 4 vCPUs (AMD EPYC).", "BoltzTraP2, band interpolation and search for valleys (12 atoms, 8 bands, 468 irreducible k-points): 4 s on 4 vCPUs (AMD EPYC).", "Together these used 2.3 vCPU-hours."]}}